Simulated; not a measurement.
{"formula": "Zn4Be3Si3O12S", "space_group": "P-43n", "property": "Bader charges", "method": {"name": "r²SCAN, with Bader's analysis of the density", "program": "our DFT code", "known_error": "In our tests on over 100 crystals, our DFT code's and VASP's mean charges of an element differed by 0.01 e in the median, and by about 0.3 e at most, in perchlorates, where our DFT code's match a calculation with all the electrons."}, "notes": ["A Bader charge is not an oxidation state: in a salt it's usually smaller, and in an alloy it also counts how the atoms share the space.", "Our own script averages the atoms' charges, and gives any maximum of the density on a bond between two like atoms of a non-metal or metalloid to those atoms.", "The remaining notes are on the crystal's structure and ground state.", "The gap in r²SCAN is typically 20 to 30% too narrow, by our tests."], "values": {"mean_charges_e": {"Zn": 1.28, "Be": 1.76, "Si": 3.32, "O": -1.62, "S": -0.96}, "mean_basin_volumes_Å3": {"Zn": 11.4, "Be": 1.3, "Si": 2.8, "O": 14.9, "S": 29.4}}, "structure": {"cell": {"a": 8.102}, "sites": [["Zn", "8e", 0.1657, 0.1657, 0.1657], ["Be", "6c", 0.25, 0.5, 0], ["Si", "6d", 0.25, 0, 0.5], ["O", "24i", 0.0941, 0.3622, 0.6378], ["S", "2a", 0, 0, 0]], "relaxed_in": "r²SCAN", "starting_structure": "a calculated one from the Materials Project"}, "ground_state": {"method": "r²SCAN", "program": "our DFT code", "energy_above_hull_meV_per_atom": 0, "magnetic_order": "none"}, "run_times": {"this_property": ["Our DFT code, r²SCAN single point with Bader charges (46 atoms, 5×5×5 k-mesh): 20 s on 16 vCPUs (AMD EPYC)."]}}